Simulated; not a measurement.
{"title": "SF₆ breaking its S–F bond, on bare Rh(111)", "sort": "an etchant's dissociation", "process": "chemical etching, by neutral molecules or atoms in a vacuum, with no ions, light or solvent", "equation": "the surface + SF₆(g) → 3 F (each on 1 Rh) + SF₃ (near the surface, with no covalent bond to it), where the SF₃ is held as a cation, with a Bader charge of +0.7", "notation": "A star marks an atom that is bound to the rest of the solid, a dot a dangling bond, and (g) one molecule or atom in the gas.", "surface": "bare Rh(111).", "molecules": ["SF₆, sulfur hexafluoride"], "series": [{"series": "A molecule breaks one of its bonds on a bare surface (the surface: bare Rh(111))", "what_changes": "the etchant", "here": "SF₆"}, {"series": "A molecule breaks one of its bonds on a bare surface (the etchant: SF₆)", "what_changes": "the surface and its site", "here": "bare Rh(111)"}], "method": {"slab": "The slab was cut from the bulk crystal, with 4 atomic layers. The lowest 2 are held at the bulk's places. For this record DFT relaxed all but the 32 held atoms of the slab's 64 (Rh₆₄), in a periodic cell of 10.71 by 10.71 Å at 120° (0.99 nm²) that is 25 Å high.", "dft": "Plane-wave PAW DFT, with a cutoff of 570 eV (around which the plane waves fade out), a 3×3 mesh of k-points centred on Γ, Gaussian smearing of 0.2 eV and a dipole correction. Each gas is one molecule in a box, at the same cutoff. Structures were converged on r²SCAN+rVV10's own forces, to 0.03 eV/Å unless a doubt says otherwise, by our optimiser, in which a learned potential only chooses the next point. Each energy is then a single point with a search for lower electronic states, magnetic ones included. That search keeps the metal's magnetic order. The values in rev-vdW-DF2 and RPBE are such single points on r²SCAN+rVV10's structures, and not those methods' own minima or saddles. RPBE has no dispersion term, so can put a state that dispersion binds, as it does a large adsorbed molecule, far too high.", "search": "Paths were searched with the potential PET-MAD (PET-MAD-S 1.6, learned from r²SCAN without spin), with D3(BJ) added. From 2 choices of reacting atoms it relaxed 112 poses with the bonds half made, tried to climb from 17 of them to saddles, and drove the bonds from 10 other starts, and found 10 paths, repeats included. The choices were of these sorts: with only F drawn to Rh; with F drawn to Rh and S to Rh. 2 of the lowest paths were then tried in DFT. The record gives one that runs downhill from the gas if there is one, and otherwise the lowest, preferring those without side reactions. Each saddle has a negative curvature in DFT, and was followed down on both sides. A lower path, or another reaction altogether, may exist. Any barrier between the gas and the path's start wasn't searched for in DFT. Beside those counts, a second search from 36 new starts, with another learned potential, offered DFT no further path. The lowest product was sought from poses of the whole gas, and then by 1117 relaxations in another learned potential, with the fragments set down at random sites or as in like cases' products. DFT relaxed 11 of the forms that those searches gave, and 1 more, built by rule from this or like cases' products. The times that are listed leave out those searches' runs on the potentials.", "zero_point_terms": "They are harmonic, from the vibrations of 8 atoms at and around the reacting bonds, with all the others held.", "warnings": "The optimiser's points go through the program's interface for dynamics, which can warn of a trajectory's energy whenever the search jumps to an unrelated structure. A real change of electronic state at a given structure shows against its single point, and is then listed as a doubt."}, "known_errors": ["This sort of step hasn't been checked against measurements. Where 17 saddles from the same search were set against experiments, mostly for small molecules on silicon and metals, r²SCAN+rVV10's energy from the gas was off by 0.38 eV on average (70% of their mean size), and too low in 16. In a related check of 14 measured bonds of H, O, Cl and I atoms to metals, r²SCAN+rVV10 overbound by a mean 12% (28% in the four with a halogen), where RPBE erred by 5%.", "In a random 44 steps with a whole barrier, a harder search from another seed moved that by a mean 0.04 eV (3%), and lowered no highest saddle by over 0.05 eV, but in two it found only a barrier 0.3 or 0.5 eV (5 or 48%) higher. Of eight with a partial or stray path, it lowered one by 1.05 eV (75% of those barriers' mean). Of 11 with no barrier, it gave a saddle in one. ", "Energies are electronic ones, extrapolated to no smearing, with no zero-point, thermal or entropy terms and no spin–orbit coupling. They hold for this slab and coverage, and the slab's size wasn't varied for this case."], "doubts": ["Some of these results are doubtful; see the notes after them."], "reacting_bonds": {"mechanism_searched": "One S–F bond parts. The halves were drawn towards open atoms of the surface, but are free to end anywhere, or to part further.", "site_and_mechanism": "with only F drawn to Rh", "bonds_to_break": ["F66–S65"], "pairs_that_the_search_drew_together": ["Rh49–F66"]}, "outcome": "One saddle was found on the path. The lowest product found with the same fragments as the path's end is 3 F (each on 3 Rh) + SF₃ (on 3 Rh). DFT also met a lower product, in which more of the gas's bonds have parted, for a reaction energy of -3.35 eV in r²SCAN+rVV10. A separate search gave no usable product with just one of the gas's bonds parted.", "values": [{"quantity": "barrier", "definition": "The energy of the saddle less that of the path's start.", "eV": {"r²SCAN+rVV10": 0.51, "rev-vdW-DF2": 0.28, "RPBE": 0.6}, "agreement": "The slab's 2 methods with dispersion span 0.23 eV, or 45% of r²SCAN+rVV10's value.", "zero_point_term_to_add_eV": {"r²SCAN+rVV10": -0.16}}, {"quantity": "saddle's energy from the gas", "definition": "The energy of the saddle less that of the reactants apart. It's negative where the saddle lies below the gas's level.", "eV": {"r²SCAN+rVV10": 0.19, "rev-vdW-DF2": 0.1, "RPBE": 0.83}, "agreement": "The slab's 2 methods with dispersion agree on the sign, and span 0.09 eV, or 47% of r²SCAN+rVV10's value. RPBE, without dispersion, has the same sign as r²SCAN+rVV10.", "zero_point_term_to_add_eV": {"r²SCAN+rVV10": -0.16}}, {"quantity": "reverse barrier", "definition": "The energy of the saddle less that of the path's end.", "eV": {"r²SCAN+rVV10": 1.93, "rev-vdW-DF2": 1.89, "RPBE": 1.77}, "agreement": "The slab's 2 methods with dispersion span 0.04 eV, or 2% of r²SCAN+rVV10's value.", "zero_point_term_to_add_eV": {"r²SCAN+rVV10": 0.01}}, {"quantity": "largest rise", "definition": "Each method's own largest rise from one state to a later one, between the reactants and the products, among the states that it calculated. In r²SCAN+rVV10 it's from the path's start to the saddle.", "eV": {"r²SCAN+rVV10": 0.51, "rev-vdW-DF2": 0.28, "RPBE": 0.83}, "agreement": "The slab's 2 methods with dispersion span 0.23 eV, or 45% of r²SCAN+rVV10's value.", "zero_point_term_to_add_eV": {"r²SCAN+rVV10": -0.16}}, {"quantity": "adsorption energy", "definition": "The energy of the path's start less that of the reactants apart. It's negative where the gas binds, before it reacts. Only places near the reacting sites were searched.", "eV": {"r²SCAN+rVV10": -0.33, "rev-vdW-DF2": -0.19, "RPBE": 0.23}, "agreement": "The slab's 2 methods with dispersion agree on the sign, and span 0.14 eV, or 42% of r²SCAN+rVV10's value. RPBE, without dispersion, has the opposite sign to r²SCAN+rVV10.", "zero_point_term_to_add_eV": {"r²SCAN+rVV10": 0.0}}, {"quantity": "reaction energy", "definition": "The energy of the path's end less that of the reactants apart. It's negative where the step releases energy. The product is the minimum in which this path ends, and may not be the lowest.", "eV": {"r²SCAN+rVV10": -1.74, "rev-vdW-DF2": -1.8, "RPBE": -0.94}, "agreement": "The slab's 2 methods with dispersion agree on the sign, and span 0.06 eV, or 3% of r²SCAN+rVV10's value. RPBE, without dispersion, has the same sign as r²SCAN+rVV10.", "zero_point_term_to_add_eV": {"r²SCAN+rVV10": -0.16}}, {"quantity": "reaction energy to the lowest product found", "definition": "The energy of splitting into the same fragments, to the lowest product of a separate search over sites and conformers, which a learned potential proposed and DFT relaxed. No path to that product was calculated. This case's series take this value. In it S65 is bonded to F70, F68, F71, Rh57, Rh56 and Rh53; F66 is bonded to Rh64, Rh61 and Rh49; F67 is bonded to Rh59, Rh55 and Rh54; F69 is bonded to Rh63, Rh51 and Rh62.", "eV": {"r²SCAN+rVV10": -2.92, "rev-vdW-DF2": -2.52, "RPBE": -1.31}, "agreement": "The slab's 2 methods with dispersion agree on the sign, and span 0.40 eV, or 14% of r²SCAN+rVV10's value. RPBE, without dispersion, has the same sign as r²SCAN+rVV10."}], "rate_constants": {"about": "log₁₀ of rates in s⁻¹ over one saddle at one site, by harmonic transition-state theory. Each takes its method's energies, and r²SCAN+rVV10's quantum vibrations of the atoms that the zero-point terms cover, with those under 50 cm⁻¹ raised to that. The spread is that of the methods with dispersion. It isn't the whole error, since tunnelling, other paths, anharmonic motion and the other atoms' entropy are left out. None is given where a barrier is too low for the theory, or from a molecule that the method binds by under 3kT. They haven't been checked against measurements, and aren't rates of growth or etching.", "tables": [{"of": "From the gas over the saddle. It's for a free site and an ideal gas at 1 Torr, and holds while adsorbed molecules mostly desorb again. None is given where they would mostly fill the site.", "rates": [{"celsius": 25, "log10_per_second": {"r²SCAN+rVV10": 1.6, "rev-vdW-DF2": 3.1, "RPBE": -9.4}, "spread_in_decades": 1.5}, {"celsius": 250, "log10_per_second": {"r²SCAN+rVV10": 2.8, "rev-vdW-DF2": 3.6, "RPBE": -3.5}, "spread_in_decades": 0.8}, {"celsius": 600, "log10_per_second": {"r²SCAN+rVV10": 3.7, "rev-vdW-DF2": 4.2, "RPBE": 0.0}, "spread_in_decades": 0.5}]}, {"of": "From the path's start over the saddle. The molecule can desorb instead, so this doesn't rank gases by how readily they react.", "rates": [{"celsius": 25, "log10_per_second": {"r²SCAN+rVV10": 6.9, "rev-vdW-DF2": 10.7, "RPBE": null}, "spread_in_decades": 3.8}, {"celsius": 250, "log10_per_second": {"r²SCAN+rVV10": 10.0, "rev-vdW-DF2": null, "RPBE": null}}, {"celsius": 600, "log10_per_second": {"r²SCAN+rVV10": 11.7, "rev-vdW-DF2": null, "RPBE": null}}]}, {"of": "Backwards from the path's end over the saddle.", "rates": [{"celsius": 25, "log10_per_second": {"r²SCAN+rVV10": -20.8, "rev-vdW-DF2": -20.2, "RPBE": -18.2}, "spread_in_decades": 0.6}, {"celsius": 250, "log10_per_second": {"r²SCAN+rVV10": -6.7, "rev-vdW-DF2": -6.4, "RPBE": -5.3}, "spread_in_decades": 0.3}, {"celsius": 600, "log10_per_second": {"r²SCAN+rVV10": 0.7, "rev-vdW-DF2": 0.9, "RPBE": 1.6}, "spread_in_decades": 0.2}]}]}, "notes": ["In rev-vdW-DF2 the atoms' moments differ much from r²SCAN+rVV10's in the surface before the step, the path's start, the saddle and the path's end.", "In RPBE the atoms' moments differ much from r²SCAN+rVV10's in the surface before the step, the path's start, the saddle and the path's end."], "states": {"about": "All of these are r²SCAN+rVV10's, unless a key names another method. An atom's number is its place in the cell, and a bonded neighbour is any atom within about 1.3 times the sum of the covalent radii, which at a saddle can be a mere contact. Energies count from the surface before the step, with any arriving gas far away. An imaginary wavenumber is from DFT's curvature along a direction that the optimiser's model gave, so its size is a lower limit. Atoms' moments are Hirshfeld's. Where a molecule has no bound empty level, its LUMO is a state of its box. A d band's centre is taken from 10 eV below the Fermi level to 5 eV above. The dipole is the whole cell's, and is positive where its positive end is on top.", "in_order": [{"state": "the surface before the step", "is": "a minimum", "bonded_neighbours_Å": {"Rh49": "9 Rh at 2.66 to 2.68"}, "bader_charges_e": {"Rh49": -0.05}, "moments_muB": {"cell": 0.5, "Rh49": -0.46}, "work_function_eV": 5.22, "d_band_centres_from_the_fermi_level_eV": {"Rh49": -1.95}, "cell's_moment_by_method_muB": {"r²SCAN+rVV10": 0.5, "rev-vdW-DF2": 0.0, "RPBE": 0.0}, "dipole_e_Å": 0.01}, {"state": "the arriving gas", "is": "a molecule of SF₆", "lengths_Å": {"F66–S65": 1.57}, "bonded_neighbours_Å": {"S65": "F67 1.57, F71 1.57, F69 1.57, F70 1.57, F66 1.57, F68 1.57", "F66": "S65 1.57"}, "bader_charges_e": {"S65": 4.15, "F66": -0.69}, "homo_lumo_gap_eV": {"r²SCAN+rVV10": 8.23}}, {"state": "the path's start", "is": "a minimum", "energy_eV": -0.33, "lengths_Å": {"F66–S65": 1.58, "Rh49–F66": 3.06}, "bonded_neighbours_Å": {"Rh49": "9 Rh at 2.65 to 2.68", "S65": "F70 1.57, F71 1.57, F69 1.57, F68 1.58, F66 1.58, F67 1.58", "F66": "S65 1.58"}, "bader_charges_e": {"Rh49": -0.02, "S65": 4.13, "F66": -0.71, "sum over the atoms from the gas": -0.06}, "moments_muB": {"cell": 0.5, "Rh49": -0.45, "S65": 0.0, "F66": 0.0}, "work_function_eV": 5.02, "dipole_e_Å": 0.12}, {"state": "the saddle", "is": "a saddle", "energy_eV": 0.19, "lengths_Å": {"F66–S65": 1.75, "Rh49–F66": 2.37}, "imaginary_wavenumber_per_cm": 469, "bonded_neighbours_Å": {"Rh49": "F66 2.37, 9 Rh at 2.65 to 2.71", "S65": "F70 1.58, F71 1.59, F69 1.59, F68 1.73, F66 1.75, F67 1.76", "F66": "S65 1.75, Rh49 2.37"}, "bader_charges_e": {"Rh49": 0.07, "S65": 3.23, "F66": -0.59, "sum over the atoms from the gas": -0.52}, "moments_muB": {"cell": 0.85, "Rh49": -0.39, "S65": 0.1, "F66": 0.04}, "work_function_eV": 5.34, "dipole_e_Å": -0.07, "other_bonds_since_the_reactants": "Rh53–F67 formed"}, {"state": "the path's end", "is": "a minimum", "energy_eV": -1.74, "lengths_Å": {"F66–S65": 2.26, "Rh49–F66": 2.03}, "bonded_neighbours_Å": {"Rh49": "F66 2.03, 9 Rh at 2.66 to 2.73", "S65": "F70 1.57, F71 1.57, F69 1.57", "F66": "Rh49 2.03"}, "bader_charges_e": {"Rh49": 0.23, "S65": 2.69, "F66": -0.65, "sum over the atoms from the gas": -1.29}, "moments_muB": {"cell": 1.0, "Rh49": -0.19, "S65": 0.0, "F66": -0.01}, "work_function_eV": 5.52, "dipole_e_Å": -0.17, "other_bonds_since_the_reactants": "Rh52–F68 and Rh53–F67 formed, and S65–F67 and S65–F68 parted"}]}, "structures": {"about": "Positions in Å of the reacting groups and the atoms that hold them, with the vacuum along +z. The minima and saddles are r²SCAN+rVV10's. The slab is periodic in its plane, so two bonded atoms may be printed a cell apart.", "the path's start": "Rh49 0.00 6.19 12.50; Rh52 1.34 3.86 12.50; Rh53 2.68 6.19 12.50; S65 1.36 5.45 16.47; F66 0.24 6.08 15.55; F67 2.47 6.08 15.54; F68 1.35 4.14 15.57; F69 1.37 6.74 17.35; F70 0.25 4.82 17.38; F71 2.48 4.81 17.37", "the saddle": "Rh49 -0.02 6.20 12.51; Rh52 1.34 3.85 12.51; Rh53 2.70 6.20 12.52; S65 1.35 5.44 15.92; F66 0.13 6.13 14.88; F67 2.57 6.13 14.85; F68 1.34 4.03 14.91; F69 1.36 6.77 16.78; F70 0.22 4.80 16.82; F71 2.50 4.80 16.80", "the path's end": "Rh49 -0.02 6.20 12.54; Rh52 1.34 3.84 12.54; Rh53 2.70 6.20 12.54; S65 1.34 5.41 15.67; F66 -0.35 6.39 14.53; F67 3.03 6.38 14.53; F68 1.34 3.46 14.54; F69 1.34 6.73 16.51; F70 0.20 4.75 16.51; F71 2.48 4.75 16.51"}, "notes_on_the_results": {"doubts": ["In r²SCAN+rVV10 this slab is slightly lower with weak magnetic moments, which are probably an artefact of the functional.", "By the path's end, S65–F67 and S65–F68 parted too. The search didn't ask for that, and the energies include it."]}, "run_times": ["search for the step's paths with the learned potential PET-MAD and D3(BJ) (71 atoms): 1,644 s on 16 vCPUs (AMD EPYC).", "starts for a second search with the learned potential PET-MAD and D3(BJ) (71 atoms): 181 s on 8 vCPUs (Intel Xeon).", "searches for saddles and their ends with a learned potential, and not DFT (71 atoms): 64 s on one shared H100.", "r²SCAN+rVV10 relaxation, with the learned potential PET-MAD choosing the steps, 16 runs (64 to 71 atoms): 113 to 3,239 s each on 16 vCPUs (AMD EPYC 9755, AMD EPYC 9R45, Intel Xeon, Intel Xeon 6975P-C, Intel Xeon Platinum 8259CL).", "r²SCAN+rVV10 single point, with a search for lower electronic states, 19 runs (64 to 71 atoms): 644 to 2,026 s each on 16 vCPUs (AMD EPYC, AMD EPYC 9755, Intel Xeon, Intel Xeon 6975P-C).", "r²SCAN+rVV10 relaxation of a molecule in the DFT code, with the learned potential PET-MAD choosing the steps (7 atoms): 19 s on 8 vCPUs (AMD EPYC).", "r²SCAN+rVV10 single point of a molecule in the DFT code, with a search for lower electronic states (7 atoms): 17 s on 8 vCPUs (AMD EPYC).", "r²SCAN+rVV10 search for saddles and their ends in the DFT code, with the learned potential PET-MAD choosing the steps (71 atoms): 7,581 s on 16 vCPUs (Intel Xeon).", "rev-vdW-DF2 single point, with a search for lower electronic states, 2 runs (64 to 71 atoms): 201 to 495 s each on 16 vCPUs (AMD EPYC, AMD EPYC 9755).", "RPBE single point, with a search for lower electronic states, 2 runs (64 to 71 atoms): 304 to 486 s each on 16 vCPUs (AMD EPYC 9755, Intel Xeon).", "rev-vdW-DF2 single point of a molecule in the DFT code, with a search for lower electronic states (7 atoms): 13 s on 8 vCPUs (AMD EPYC).", "RPBE single point of a molecule in the DFT code, with a search for lower electronic states (7 atoms): 8 s on 8 vCPUs (AMD EPYC).", "rev-vdW-DF2 single points on 3 structures in the DFT code, with a search for lower electronic states (71 atoms): 935 s on 16 vCPUs (Intel Xeon).", "RPBE single points on 3 structures in the DFT code, with a search for lower electronic states (71 atoms): 2,366 s on 16 vCPUs (Intel Xeon).", "r²SCAN+rVV10 force constants by finite differences in the DFT code, 4 runs (64 to 71 atoms): 718 to 8,469 s each on 16 vCPUs (AMD EPYC, Intel Xeon).", "r²SCAN+rVV10 force constants by finite differences in the DFT code (7 atoms): 94 s on 8 vCPUs (AMD EPYC)."]}